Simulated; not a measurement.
{"formula": "CeAu4Si2", "space_group": "Cmmm", "property": "orbital make-up of the electronic states", "method": {"name": "r²SCAN, with Löwdin's projections of the states", "program": "our DFT code", "known_error": "In our tests on 61 crystals, our DFT code and VASP agreed within 0.05 eV on a centre and 1 point on a share nine times in ten, but another choice of orbitals often changes a share by 10 to 60% of itself, and typically moves a centre by 0.1 eV, or by 0.3 for an early metal's d and 0.7 for a metal's p."}, "notes": ["Our DFT code projects the states on free atoms' orbitals, made orthogonal by Löwdin's method, and our own script averages over energy, so counts and shares are approximate.", "A shell's centre is the mean energy of the middle 80% of its filled states, over all its element's atoms, and its marks are the means around their 10% and 90% points. Its count includes its share of the bonds, so a formally empty shell has one too.", "Energies are from the Fermi level, and states are counted down to −12 eV, or −17 for Ce 5d and Si 3p. A shell may have gaps between its marks, so its centre is a mean and needn't be a level. Weight in a distant band can pull a mark far out, and the centre too.", "Densities of states are of both spins, and are converged to about 5%, except beside narrow peaks and in dips. Those at the Fermi level are averaged over about 0.1 eV, so beside a steep edge they take in its tail.", "The rest of the states lies in shells that aren't named, such as most elements' outer s, or in no orbital, as between the atoms. Most metals' empty p shells aren't projected on, so their neighbours' counts and shares take in part of that weight.", "The d shell of Ce is wide enough to take in part of the neighbours' states, so its weight in the filled states and at the Fermi level can be too high.", "These states are calculated without spin–orbit coupling, which would split Au 5d and Ce 4f.", "The remaining notes are on the crystal's structure and ground state.", "r²SCAN leaves the 4f electron of trivalent Ce at the Fermi level, which can make an insulator a metal. A partly filled 4f shell has several states in r²SCAN, and a calculation can end in one that is up to 0.1 eV per atom above the lowest.", "r²SCAN can give a metal moments that are too large, or that the real one lacks, and can choose the wrong order."], "caution": "The crystal's structure or ground state is in some doubt; see the notes after the results.", "structure": {"cell": {"a": 4.385, "b": 13.661, "c": 4.396}, "sites": [["Ce", "2a", 0, 0, 0], ["Au", "4i", 0, 0.3253, 0], ["Au", "4j", 0, 0.1742, 0.5], ["Si", "4j", 0, 0.413, 0.5]], "relaxed_in": "r²SCAN", "starting_structure": "a calculated one from the Materials Project"}, "values": {"filled_shells": {"Ce 5d": {"electrons_per_atom": 2.3, "centre_eV": -3.17, "lower_mark_eV": -8.0, "upper_mark_eV": -0.5}, "Ce 4f": {"electrons_per_atom": 1.2, "centre_eV": -0.44, "lower_mark_eV": -2.3, "upper_mark_eV": -0.2}, "Au 5d": {"electrons_per_atom": 9.6, "centre_eV": -5.11, "lower_mark_eV": -6.8, "upper_mark_eV": -3.3}, "Si 3p": {"electrons_per_atom": 3.0, "centre_eV": -4.23, "lower_mark_eV": -7.7, "upper_mark_eV": -0.9}}, "states_at_the_fermi_level_per_eV_per_atom": 0.34, "mean_states_per_eV_per_atom_in_ranges_from_the_fermi_level": {"−1.5 to 0 eV": 0.46, "−0.3 to 0 eV": 0.45, "0 to 0.3 eV": 0.34, "0 to 1.5 eV": 0.96}, "shares_at_the_fermi_level_percent": {"Ce 4f": 23, "Si 3p": 20, "Ce 5d": 16, "Au 5d": 13, "the rest": 29}, "states_at_the_fermi_level_per_eV_per_atom_of_its_element": {"Ce 5d": 0.38, "Ce 4f": 0.56, "Au 5d": 0.077, "Si 3p": 0.24}}, "ground_state": {"method": "r²SCAN", "program": "our DFT code", "energy_above_hull_meV_per_atom": 0, "magnetic_order": "ferromagnetic", "kind_of_order_is_decided_in_this_method": false}, "notes_on_the_results": {"notes": ["Within 1.5 eV of the Fermi level the density of states, per eV and atom and averaged over about 0.1 eV, is highest (3.17) at the upper end of that range. Within 1.5 eV of the Fermi level it is lowest (0.33) at +0.05 eV.", "The remaining notes are on the crystal's structure and ground state.", "The magnetic order is undecided, since the lowest states are too close to rank with confidence."]}, "run_times": {"this_property": ["Our DFT code, r²SCAN single point with density of states (7 atoms, 648 k-points, 3,840-point k-mesh for the density of states, spin-polarised): 70 s on 16 vCPUs (AMD EPYC)."]}}